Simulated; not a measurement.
{"formula": "La2NiO4", "space_group": "I4/mmm", "property": "vacancy", "of": {"defect": "Ni vacancy", "charge": 0}, "method": {"name": "r²SCAN+U (U = 2.4 eV on Ni) supercell, relaxed in a fixed cell", "program": "dft"}, "notes": ["Only the neutral defect was calculated, though in a crystal with a gap a charged one may cost less.", "The remaining notes are on the crystal's structure and ground state.", "A measured crystal that otherwise matches it is reported with a distortion to a lower symmetry, which the calculated one lacks.", "A real form can lie above another if it is made at high pressure or temperature. DFT can also misrank two forms, as r²SCAN puts rutile above anatase, and hcp Co above bcc.", "In our tests on oxides of divalent Mn or Ni, the gap in r²SCAN with a U was mostly too narrow, by up to 1.8 eV.", "r²SCAN+U can choose the wrong magnetic order, or give one to a crystal that really has none."], "caution": "The crystal's structure or ground state is in some doubt; see the notes after the results.", "values": {"formation_energy_with_its_atom_put_in_its_element_eV": null, "element_as": null, "change_of_net_moment_muB": null}, "structure": {"cell": {"a": 3.887, "c": 12.508}, "sites": [["La", "4e", 0, 0, 0.3637], ["Ni", "2a", 0, 0, 0], ["O", "4c", 0, 0.5, 0], ["O", "4e", 0, 0, 0.1775]], "relaxed_in": "r²SCAN+U (U = 2.4 eV on Ni)", "starting_structure": "a calculated one from the Materials Project"}, "ground_state": {"method": "r²SCAN+U", "program": "dft", "energy_above_hull_meV_per_atom": 16, "magnetic_order": "antiferromagnetic"}, "notes_on_the_results": {"notes": ["Its energy isn't settled. The crystal itself has a lower form, into which the defect lets it relax. With the atom put back, the supercell of 84 atoms relaxes to 4 meV per atom under the crystal, or 0.34 eV in all. There O has moved furthest, by 0.24 Å, and to within 0.1 Å the space group is Cmce. In a supercell of 84 atoms that repeats every 11.0 Å, the calculation gave 2.39 eV for the vacancy, against Ni's fitted energy. The vacancy is set against the supercell relaxed without it, which lies 0.34 eV under the undistorted crystal. A lone vacancy's energy in this crystal may be very different, so nothing here counts as a value. A learned potential (PET-OMat) finds the crystal itself ready to distort, as DFT does, so DFT started from the undistorted crystal. There was no general search for other minima, and one may be lower. Two further starting structures for DFT had a new bond between two of the vacancy's anions. One of those gave the lowest form, though those anions moved apart again. Its lead over the other forms may include the crystal's own gain.", "The remaining notes are on the crystal's structure and ground state.", "Another structure of this formula, a measured one (COD 1006044) in space group Cmce, lies 6 meV per atom below the crystal."]}, "run_times": {"this_property": ["The learned potential PET-OMat, relaxations of a supercell with a vacancy (83 atoms, 1 defect position): 79 s on 16 vCPUs (AMD EPYC).", "r²SCAN+U relaxation in a fixed cell, 10 runs (8 k-points, spin-polarised): from 95 s (83 atoms, 7 steps) to 9.5 min (83 atoms, 16 steps) on 16 vCPUs (AMD EPYC), summing to 49 min.", "r²SCAN+U single point, 2 runs (14 atoms, spin-polarised): 7 s (48 k-points) and 9 s (96 k-points) on 4 vCPUs (AMD EPYC).", "r²SCAN+U single point, 2 runs (16 k-points, spin-polarised): 1.9 min (84 atoms) and 2.6 min (83 atoms) on 16 vCPUs.", "Together these used 15 vCPU-hours.", "Its runs, timed or not, include those on the perfect crystal, but not any shared ones behind its element's energy."]}}